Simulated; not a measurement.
{"formula": "Rb2NaNiF6", "space_group": "I4/mmm", "property": "band gap", "method": {"name": "HSE06, without phonons or spin–orbit coupling", "program": "dft", "known_error": "In our tests on 44 magnetic insulators of 3d metals, HSE06 missed the measured gap, mostly an edge of absorption, by 0.7 eV on average, and was usually too wide."}, "notes": ["Those differ slightly, which adds to the error of any difference between the runs, and can by itself fail a check.", "The least direct gap is taken within one spin.", "Excitations within a partly filled d shell can absorb light far below this gap.", "Coordinates of k are in the reciprocal axes of the conventional cell.", "The remaining notes are on the crystal's structure and ground state.", "r²SCAN+U can choose the wrong magnetic order, or give one to a crystal that really has none.", "With a U, an order of the d orbitals can distort a crystal far more than it really does."], "values": {"band_gap_eV": 3.03, "gap_type": "indirect", "valence_top_at": "Γ", "conduction_bottom_at": "zone-boundary point k = (0.5, 0.5, 0.5)", "least_direct_gap_eV": 3.1, "least_direct_gap_at": "zone-boundary point k = (0.5, 0.5, 0.5)", "sizes_of_the_largest_moments_within_atomic_spheres_μB": {"Ni": 0.85}}, "structure": {"cell": {"a": 5.827, "c": 8.525}, "sites": [["Rb", "4d", 0, 0.5, 0.25], ["Na", "2a", 0, 0, 0], ["Ni", "2b", 0, 0, 0.5], ["F", "4e", 0, 0, 0.2641], ["F", "8h", 0.2786, 0.2786, 0]], "relaxed_in": "r²SCAN+U (U = 2.4 eV on Ni)", "starting_structure": "a calculated one from the Materials Project"}, "ground_state": {"method": "r²SCAN+U", "program": "dft", "energy_above_hull_meV_per_atom": 0, "band_gap_eV": 1.13, "magnetic_order": "ferromagnetic", "kind_of_order_is_decided_in_this_method": false}, "notes_on_the_results": {"notes": ["Both edges belong to the majority spin.", "The remaining notes are on the crystal's structure and ground state.", "The starting structure has space group Fm-3m with 10 atoms in the primitive cell.", "The search for the ground state also went on from the structure and moments of another calculation of this crystal, which had ended lower than its usual starts, and whose times aren't counted here. That calculation began from its own structure, in space group P4/mmm, which may have been a measured one."]}, "run_times": {"this_property": ["HSE06 single point with band energies (10 atoms, 75 k-points, bands at 4 k-points, spin-polarised): 55 s on 16 vCPUs (Intel Xeon).", "PBEsol+U single point (10 atoms, 16 k-points, spin-polarised): 5 s on 4 vCPUs (Intel Xeon).", "PBEsol+U single point (10 atoms, 16 k-points, spin-polarised): 4 s on 16 vCPUs (Intel Xeon).", "PBEsol+U search for the lowest filling of the orbitals (10 atoms, 16 k-points, spin-polarised, light settings): 21 s on 4 vCPUs (Intel Xeon).", "HSE06 single point with band energies (10 atoms, 75 k-points, bands at 4 k-points, spin-polarised): 1.7 min on 16 vCPUs (Intel Xeon).", "Together these used 44 vCPU-minutes."]}}